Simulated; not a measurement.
{"formula": "LiSbS2", "space_group": "R-3", "property": "orbital make-up of the electronic states", "method": {"name": "r²SCAN, with Löwdin's projections of the states", "program": "our DFT code", "known_error": "In our tests on 61 crystals, our DFT code and VASP agreed within 0.05 eV on a centre and 1 point on a share nine times in ten, but another choice of orbitals often changes a share by 10 to 60% of itself, and typically moves a centre by 0.1 eV, or by 0.3 for an early metal's d and 0.7 for a metal's p."}, "notes": ["Our DFT code projects the states on free atoms' orbitals, made orthogonal by Löwdin's method, and our own script averages over energy, so counts and shares are approximate.", "A shell's centre is the mean energy of the middle 80% of its filled states, over all its element's atoms, and its marks are the means around their 10% and 90% points. Its count includes its share of the bonds, so a formally empty shell has one too.", "Energies are from the valence-band top, and states are counted down to −17 eV. A shell may have gaps between its marks, so its centre is a mean and needn't be a level. Weight in a distant band can pull a mark far out, and the centre too.", "The shares of the highest filled and the lowest empty state are means over any states that are degenerate with them. Those within 0.3 eV can differ, since a flatter band nearby can outweigh that state.", "The rest of the states lies in shells that aren't named, such as most elements' outer s, or in no orbital, as between the atoms. Most metals' empty p shells aren't projected on, so their neighbours' counts and shares take in part of that weight.", "These states are calculated without spin–orbit coupling, which would split Sb 5p.", "The remaining notes are on the crystal's structure and ground state.", "A real form can lie above another if it is made at high pressure or temperature. DFT can also misrank two forms, as r²SCAN puts rutile above anatase, and hcp Co above bcc.", "The gap in r²SCAN is typically 20 to 30% too narrow, by our tests."], "caution": "The crystal's structure or ground state is in some doubt; see the notes after the results.", "structure": {"cell": {"a": 14.029, "c": 9.398}, "sites": [["Li", "18f", 0.0124, 0.4222, 0.1747], ["Sb", "18f", 0.0515, 0.8788, 0.8169], ["S", "18f", 0.0054, 0.5796, 0.338], ["S", "18f", 0.0477, 0.8714, 0.3168]], "relaxed_in": "r²SCAN", "starting_structure": "a calculated one from the Materials Project"}, "values": {"filled_shells": {"Sb 5s": {"electrons_per_atom": 1.8, "centre_eV": -8.29, "lower_mark_eV": -13.6, "upper_mark_eV": -1.3}, "Sb 5p": {"electrons_per_atom": 2.5, "centre_eV": null, "lower_mark_eV": null, "upper_mark_eV": -1.2}, "S 3p": {"electrons_per_atom": 4.8, "centre_eV": -2.3, "lower_mark_eV": -5.2, "upper_mark_eV": -0.7}}, "shares_within_0.3_eV_of_the_valence_band_top_percent": {"S 3p": 70, "Sb 5s": 14, "Sb 5p": 13, "the rest": 3}, "shares_within_0.3_eV_of_the_conduction_band_bottom_percent": {"Sb 5p": 43, "S 3p": 37, "Sb 5s": 8, "the rest": 12}, "shares_of_the_highest_filled_state_percent": {"S 3p": 70, "Sb 5s": 16, "Sb 5p": 12, "the rest": 2}, "shares_of_the_lowest_empty_state_percent": {"Sb 5p": 47, "S 3p": 36, "Sb 5s": 5, "the rest": 12}}, "ground_state": {"method": "r²SCAN", "program": "our DFT code", "energy_above_hull_meV_per_atom": 16, "magnetic_order": "none"}, "notes_on_the_results": {"notes": ["Part of Sb 5p lies far down, among the s bands, which pull its lower mark down to −12.1 eV, and can pull its centre too, which comes out at −4.28 eV, so neither is given as a value.", "The remaining notes are on the crystal's structure and ground state.", "The crystal lies 16 meV per atom above another structure of this formula, one from our own calculations in space group Pnma."]}, "run_times": {"this_property": ["Our DFT code, r²SCAN single point with density of states (24 atoms, 4×4×4 k-mesh, 8×8×8 k-mesh for the density of states): 46 s on 16 vCPUs (AMD EPYC)."]}}